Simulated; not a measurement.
{"formula": "K3Pd2O4", "space_group": "Cmcm", "property": "relaxed structure and formation energy", "method": {"name": "r²SCAN", "program": "dft", "known_error": "On oxides and halides in our tests, it missed measured formation enthalpies by 0.07 eV per atom and volumes by 1% on average. Its competing phases and elements may have used any of our builds. Put on one zero, their energies agreed within 0.13 meV per atom in nine of ten, but about one magnetic run in fifty ended in another state."}, "notes": ["A learned potential took the relaxation's first steps, and DFT finished it. No distortion of lower symmetry was looked for, except any that an order of spins or orbitals brings, so the crystal may be unstable against one.", "The hull is built from a list of measured and predicted phases of these elements, in the same method. Most of those were relaxed by a learned potential and then loosely by DFT, which in a few left the potential's cell as it was.", "In our tests the cohesive energies of 22 transition metals missed by 0.4 eV per atom on average, and a compound carries its elements' errors in proportion.", "A label such as K1 counts that element's sites, in the structure's order.", "The formation energy is relative to bcc K, fcc Pd (ferromagnetic in r²SCAN, unlike the real metal; the moments lower that metal by about 10 meV per Pd atom) and O₂ molecules.", "Our list of phases has no other structure of this formula, so none was compared.", "Without a U, r²SCAN can turn an insulating oxide or halide with moments into a metal.", "r²SCAN can give a metal moments that are too large, or that the real one lacks, and can choose the wrong order."], "caution": "Some of these results are doubtful; see the notes after them.", "structure": {"cell": {"a": 6.128, "b": 9.184, "c": 11.292}, "sites": [["K", "4c", 0, 0.2856, 0.25], ["K", "8f", 0, 0.3533, 0.5675], ["Pd", "4a", 0, 0, 0], ["Pd", "4c", 0, 0.9211, 0.25], ["O", "16h", 0.2121, 0.0848, 0.6145]], "relaxed_in": "r²SCAN", "before_relaxation": {"source": "a calculated one from the Materials Project", "space_group": "Cmcm", "cell": {"a": 6.131, "b": 9.158, "c": 11.339}, "sites": [["K", "4c", 0, 0.2865, 0.25], ["K", "8f", 0, 0.3523, 0.5667], ["Pd", "4a", 0, 0, 0], ["Pd", "4c", 0, 0.9221, 0.25], ["O", "16h", 0.2122, 0.0828, 0.6151]]}}, "values": {"formation_energy_eV_per_atom": -1.158, "energy_above_hull_meV_per_atom": 0, "cohesive_energy_eV_per_atom": 3.62, "band_gap_eV": 0.0, "states_at_fermi_level_per_eV_per_atom": 0.32, "unenhanced_sommerfeld_coefficient_mJ_per_K2_per_mol_of_atoms": 0.76, "density_g_per_cm3": 4.12, "volume_Å3_per_atom": 17.65, "magnetic_order": "ferromagnetic", "kind_of_order_is_decided_in_this_method": false, "net_moment_μB_per_formula_unit": 1.0, "dimensions_of_bonding": 3, "is_polar": false, "nearest_neighbours_Å": {"Pd–O": 1.99, "K–O": 2.62}, "neighbours": {"K1": "4 O at 2.62 Å [KO₄, all to one side, with angles of 71, 85 and 126°]", "K2": "6 O (2 at 2.77, 2 at 2.81 and 2 at 2.84 Å)", "Pd1": "4 O at 1.99 Å [PdO₄ square, angles 81 to 99°]", "Pd2": "4 O at 2.01 Å [PdO₄ square, angles 81 to 99°]", "O": "2 Pd at 1.99 and 2.01 Å (94° apart) and 4 K at 2.62 to 2.84 Å"}, "shortest_distances_of_other_pairs_Å": {"Pd–Pd": 2.91, "K–K": 3.1, "K–Pd": 3.26}, "lowest_mixture_of_other_formulas": [{"formula": "K2PdO2", "space_group": "Immm", "share_of_atoms": 0.556, "formation_energy_eV_per_atom": -1.188, "structure_is_from": "the Materials Project"}, {"formula": "K2PdO3", "space_group": "P6_3/mcm", "share_of_atoms": 0.222, "formation_energy_eV_per_atom": -1.136, "structure_is_from": "Alexandria"}, {"formula": "KPd2O3", "space_group": "R-3m", "share_of_atoms": 0.222, "formation_energy_eV_per_atom": -0.924, "structure_is_from": "the Materials Project"}], "energy_above_that_mixture_meV_per_atom": -40}, "notes_on_the_results": {"notes": ["The states at the Fermi level are averaged over about 0.1 eV. Its bands overlap so little that this average may be what gives it most of them, so they and the Sommerfeld coefficient are only rough.", "Through its 4 O, each Pd shares edges with 2 Pd. That count leaves out K.", "The relaxed crystal is itself among the listed phases, one from the Materials Project, and the Materials Project or the COD lists a sample in its space group.", "The magnetic order is undecided, since the lowest states are too close to rank with confidence.", "Any gap is under 0.05 eV, as the valence and conduction bands touch or nearly do."]}, "run_times": {"relaxation_and_ground_state": ["r²SCAN single point, 2 runs (18 atoms, spin-polarised): 18 s (30 k-points) and 2.0 min (288 k-points) on 4 vCPUs (Intel Xeon).", "r²SCAN single point, 14 runs: from 10 s (18 atoms, 180 k-points, light settings) to 69 s (36 atoms, 96 k-points, spin-polarised, light settings) on 16 vCPUs (AMD EPYC), summing to 6.8 min.", "r²SCAN relaxation (18 atoms, 144 k-points, spin-polarised, 6 steps): 17 s on 16 vCPUs (AMD EPYC).", "r²SCAN single point with band energies, 2 runs (18 atoms, 288 k-points, spin-polarised): 77 s (bands at 21 k-points) and 2.4 min (bands at 145 k-points) on 4 vCPUs (Intel Xeon 6975P-C).", "Together these used 2.3 vCPU-hours."]}}